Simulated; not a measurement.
{"formula": "GdTa0.25Nb0.75O4", "space_group": "C2/c", "property": "random alloy", "of": {"alloy": "GdTa1-xNbxO4", "x": 0.75}, "method": {"name": "r²SCAN on a special quasirandom cell of 96 atoms, at 0 K and without the entropy of mixing; the gap is HSE06's without spin–orbit coupling, from that cell's highest filled level to its lowest empty one", "program": "The DFT code, and icet 4.0 for the arrangement", "known_error": "In our tests on 35 oxides of early transition metals to which it gave over 4 eV, HSE06's gap was always wider than the measured one, mostly an edge of absorption, by 1.0 eV on average."}, "notes": ["The gap is that of one small arrangement, whose outermost levels may lie on a few atoms, so it can differ in a larger cell.", "In our tests two codes' mixing energies differed by up to 1.3 meV per atom, which here would be 0.04 eV in the interaction parameter.", "r²SCAN can choose the wrong magnetic order for an end member, or give one to a crystal that really has none.", "The cell holds only 4 Ta atoms, so it is a rough stand-in for a random alloy.", "The distances are means over each shared site's 4 nearest atoms."], "values": {"band_gap_eV": 5.29, "mixing_energy_meV_per_atom": 0.3, "interaction_parameter_eV_per_shared_site": 0.01, "formation_energy_eV_per_atom": -3.436, "net_spin_moment_μB_per_atom": 0.0, "mean_sizes_of_spin_moments_in_atomic_spheres_μB": {"Gd": 6.88}, "density_g_per_cm3": 7.34, "volume_Å3_per_atom": 12.68, "volume_above_vegards_law_percent": 0.0, "mean_nearest_neighbour_distances_Å": {"Ta–O": 1.89, "Nb–O": 1.89}}, "structure": {"cell": {"a": 7.119, "b": 11.111, "c": 5.114, "beta": 131.21}, "sites": [["Gd", "4e", 0, 0.1294, 0.25], [{"Ta": 0.25, "Nb": 0.75}, "4e", 0, 0.6051, 0.25], ["O", "8f", 0.1562, 0.2912, 0.6608], ["O", "8f", 0.243, 0.4677, 0.2003]], "relaxed_in": "r²SCAN", "starting_structure": "one between the relaxed GdTaO4 and GdNbO4, both begun in the structure of GdTaO4, which is a calculated one from the Materials Project"}, "ground_state": {"method": "r²SCAN", "program": "dft", "energy_above_hull_meV_per_atom": 0}, "notes_on_the_results": {"notes": ["The cell's spins were started in the antiferromagnetic order that was found for GdNbO4. No other start was tried, so a lower state may exist, and a real alloy's spins may be disordered. The mixing energy is taken from each end member's own lowest state, which for GdTaO4 is antiferromagnetic.", "The structure is the supercell's average, in GdTaO4's symmetry, and the atoms lie up to 0.04 Å from its sites. A learned potential took the relaxation's first steps, and DFT finished it.", "The formation energy is relative to ferromagnetic hcp Gd, bcc Nb, bcc Ta and O₂ molecules."]}, "run_times": {"this_property": ["r²SCAN single point, 8 runs (spin-polarised): from 6 s (12 atoms, 60 k-points) to 31 s (12 atoms, 288 k-points) on 4 vCPUs (AMD EPYC), summing to 2.1 min.", "r²SCAN single point, 7 runs (spin-polarised): from 7 s to 9 s (both of those: 24 atoms, 30 k-points, light settings) on 16 vCPUs (AMD EPYC), summing to 55 s.", "r²SCAN relaxation (12 atoms, 60 k-points, spin-polarised, 6 steps): 34 s on 4 vCPUs (Intel Xeon Platinum 8488C).", "r²SCAN single point with band energies, 4 runs (12 atoms, spin-polarised): from 13 s (45 k-points, bands at 13 k-points) to 1.9 min (288 k-points, bands at 27 k-points) on 4 vCPUs, summing to 3.7 min.", "r²SCAN+SOC single point with band energies (12 atoms, 45 k-points, bands at 13 k-points): 3.8 min on 4 vCPUs (Intel Xeon 6975P-C).", "The learned potential PET-OMat, first guess at the structure, which DFT may not use (12 atoms): 6 s on 4 vCPUs (AMD EPYC).", "r²SCAN single point, 7 runs (spin-polarised): from 12 s (12 atoms, 60 k-points, light settings) to 25 s (24 atoms, 30 k-points, light settings) on 4 vCPUs (Intel Xeon), summing to 2.1 min.", "r²SCAN single point, 9 runs (spin-polarised): from 8 s (24 atoms, 30 k-points, light settings) to 7.7 min (96 atoms, 48 k-points) on 16 vCPUs (Intel Xeon), summing to 9.5 min.", "r²SCAN relaxation, 2 runs (spin-polarised): 14 s (12 atoms, 60 k-points, 7 steps) and 3.1 min (96 atoms, 8 k-points, 5 steps) on 16 vCPUs (Intel Xeon).", "r²SCAN single point with band energies, 5 runs (spin-polarised): from 25 s (12 atoms, 256 k-points, bands at 27 k-points) to 15 min (96 atoms, 48 k-points, bands at 49 k-points) on 16 vCPUs (Intel Xeon), summing to 28 min.", "The learned potential PET-OMat, relaxations of the shaken end members, with the choice of their supercell (96 atoms): 45 s on 4 vCPUs (AMD EPYC).", "icet and the learned potential PET-OMat, search for a special quasirandom structure, and its relaxation to start DFT from (96 atoms): 53 s on 4 vCPUs (AMD EPYC).", "HSE06 single point with band energies (96 atoms, 4 k-points, bands at 2 k-points, spin-polarised): 5.1 min on 32 vCPUs (Intel Xeon).", "Together these used 15 vCPU-hours.", "Of these, the runs added for a random alloy's supercell (methods run: r²SCAN, a learned potential, HSE06) used 14 vCPU-hours.", "A calculation may also rest on runs that weren't added for it.", "Its runs, timed or not, include those on its pure end members."]}}